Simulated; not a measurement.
{"material": "amorphous Si₁O₀.₈N₀.₈ on In₂AsP", "family": "amorphous insulators on silicon, germanium and other cubic channels", "design": {"channel": "In2AsP", "host": "Si", "guest": null, "share": 0.2, "nitrogen": 0.5}, "what": "one periodic stack of amorphous Si₁O₀.₈N₀.₈ and In₂AsP(001), with two interfaces", "formula": "In48As20N60O60P20Si69", "method": "A stack is periodic, with two abrupt interfaces on In₂AsP(001), and has no native oxide, interlayer, hydrogen or fixed charge. Both of the channel's faces end in In. The insulator has just enough extra anions to take the electrons of the faces' cut bonds. The channel is an unstrained, ordered cell of eight atoms, and not a random alloy. The insulator was melted and quenched between the faces by the learned potential PET-MAD, with every mass set to 25 u, under restraints that keep the channel whole, its back bonds free of anions, the anions apart and the film unpolarised. Then r²SCAN relaxed it for up to about eight steps at one k-point, with the channel's inner planes held, and lined up the two sides by the potentials at their atoms. The insulator's edges are medians over 5 cells of the glass alone, which PET-MAD quenched and r²SCAN relaxed. They are from PBE0 with 1/ε∞ of exact exchange, in one snapshot of PET-MAD's zero-point and 300 K vibrations. The channel's edges are HSE06's at r²SCAN's lattice, with the valence edge raised as spin–orbit coupling raises r²SCAN's. The code is our DFT code, but for the channel's lattice and spin–orbit shift and the glass's ε∞, which are VASP's.", "check_against_measurements": {"summary": "This method failed its check, against internal photoemission from one group on 12 channels and photoemission from seven groups on silicon. Between channels, a change in the insulator's conduction edge over the channel's valence edge was 0.68 eV off (root mean square), where 0.5 was allowed and predicting no change gives 0.70. A change of insulator was 0.69 eV off for electrons, against 0.64, and 0.87 for holes, against 0.92. Without silica, both were about twice as far off as predicting no change. Against internal photoemission, the conduction edges of insulators other than silica lay 0.5 eV too low on silicon, on average, and 0.5 eV too high on germanium. Barriers for holes were 0.7 eV too high on average, and Al₂O₃'s and HfO₂'s on silicon 0.9 to 2.3 eV too high. Nine of the alloy channels weren't compared, SiGe among them. The channel's gap, which the barrier for electrons subtracts, is unchecked, as are the density, the permittivity and the bonds.", "properties": {}}, "caveats": ["The potential feels no long-range field, and it sets where the ions near the interface end up, and so the interface's dipole. Melting eight pairs again in r²SCAN moved their mean barriers by up to 0.7 eV, and the standard errors leave that out.", "A stack has a gap if r²SCAN gives it over 0.3 eV at its one k-point. The others are averaged in, and the mean is unsound if they are the majority.", "By our own rule, a cell is partly crystallised if its cations' strongest Bragg peak is over half a perfect crystal's. Glassy ones have 0.15 to 0.4 of it, and some lie between.", "The hybrid's gaps of these glasses can miss those of real films by about 2 eV either way. Silica's is 9.9 eV against a measured 8.9 (Afanas'ev and Stesmans, 2000)."], "this_stack": {"electron_barrier_ev": 4.545, "hole_barrier_ev": 1.14, "r2scan_gap_at_one_k_point_ev": 0.109}, "mean_of_all_stacks": {"electron_barrier_ev": 3.92, "hole_barrier_ev": 1.765, "percent_with_a_gap": 50.0}, "partly_crystallised": false, "strongest_bragg_peak_of_the_cations": 0.202, "mean_atom_of_the_channel_faces": {"bonds_to_insulator_anions": 2.125, "bonds_to_insulator_cations": 0.312, "bonds_along_the_face": 0.0, "share_with_under_four_bonds": 0.188}, "largest_force_left_ev_angstrom": 0.045, "quench_ps": 13.8, "structure_from_learned_potential": {"lattice_angstrom": [[12.012, 0.0, 0.0], [0.0, 12.012, 0.0], [0.0, 0.0, 33.756]], "sites_fractional": [["In", 0.9856, 0.9857, 0.4307], ["In", 0.2394, 0.2112, 0.443], ["In", 0.9883, 0.4543, 0.4511], ["In", 0.2707, 0.7779, 0.4394], ["In", 0.5373, 0.9838, 0.4658], ["In", 0.7245, 0.2797, 0.4437], ["In", 0.5301, 0.5309, 0.4481], ["In", 0.7641, 0.7513, 0.4377], ["P", 0.1223, 0.3552, 0.4005], ["As", 0.3932, 0.104, 0.4038], ["P", 0.1325, 0.8782, 0.3933], ["As", 0.3801, 0.6232, 0.403], ["P", 0.6129, 0.3879, 0.3961], ["As", 0.8605, 0.1392, 0.4008], ["P", 0.6263, 0.8802, 0.4042], ["As", 0.895, 0.6126, 0.4018], ["In", 0.9999, 0.2452, 0.354], ["In", 0.2555, 0.0101, 0.354], ["In", 0.0073, 0.7468, 0.3545], ["In", 0.2394, 0.491, 0.3571], ["In", 0.4956, 0.2434, 0.3558], ["In", 0.7438, 0.0031, 0.3562], ["In", 0.5066, 0.7536, 0.3566], ["In", 0.7516, 0.5038, 0.3552], ["P", 0.125, 0.125, 0.3114], ["As", 0.375, 0.375, 0.3114], ["P", 0.125, 0.625, 0.3114], ["As", 0.375, 0.875, 0.3114], ["P", 0.625, 0.125, 0.3114], ["As", 0.875, 0.375, 0.3114], ["P", 0.625, 0.625, 0.3114], ["As", 0.875, 0.875, 0.3114], ["In", 0.004, 0.0, 0.2669], ["In", 0.246, 0.25, 0.2669], ["In", 0.004, 0.5, 0.2669], ["In", 0.246, 0.75, 0.2669], ["In", 0.504, 0.0, 0.2669], ["In", 0.746, 0.25, 0.2669], ["In", 0.504, 0.5, 0.2669], ["In", 0.746, 0.75, 0.2669], ["P", 0.125, 0.375, 0.2224], ["As", 0.375, 0.125, 0.2224], ["P", 0.125, 0.875, 0.2224], ["As", 0.375, 0.625, 0.2224], ["P", 0.625, 0.375, 0.2224], ["As", 0.875, 0.125, 0.2224], ["P", 0.625, 0.875, 0.2224], ["As", 0.875, 0.625, 0.2224], ["In", 0.004, 0.25, 0.1779], ["In", 0.246, 0.0, 0.1779], ["In", 0.004, 0.75, 0.1779], ["In", 0.246, 0.5, 0.1779], ["In", 0.504, 0.25, 0.1779], ["In", 0.746, 0.0, 0.1779], ["In", 0.504, 0.75, 0.1779], ["In", 0.746, 0.5, 0.1779], ["P", 0.125, 0.125, 0.1334], ["As", 0.375, 0.375, 0.1334], ["P", 0.125, 0.625, 0.1334], ["As", 0.375, 0.875, 0.1334], ["P", 0.625, 0.125, 0.1334], ["As", 0.875, 0.375, 0.1334], ["P", 0.625, 0.625, 0.1334], ["As", 0.875, 0.875, 0.1334], ["In", 0.0154, 0.9938, 0.087], ["In", 0.2566, 0.2374, 0.0917], ["In", 0.9963, 0.51, 0.0909], ["In", 0.2442, 0.7551, 0.0878], ["In", 0.5079, 0.9994, 0.0902], ["In", 0.7466, 0.2464, 0.0891], ["In", 0.5158, 0.4918, 0.0885], ["In", 0.7377, 0.7589, 0.089], ["P", 0.1327, 0.3741, 0.0574], ["As", 0.3828, 0.1195, 0.0439], ["P", 0.1396, 0.8791, 0.0375], ["As", 0.4035, 0.6377, 0.0456], ["P", 0.6326, 0.3666, 0.0381], ["As", 0.8876, 0.1307, 0.0463], ["P", 0.6375, 0.8985, 0.0424], ["As", 0.8619, 0.6292, 0.045], ["In", 0.0136, 0.2703, 0.0075], ["In", 0.3056, 0.9861, 0.9877], ["In", 0.9932, 0.7561, 0.0028], ["In", 0.2437, 0.5154, 0.0235], ["In", 0.536, 0.2073, 0.9972], ["In", 0.7866, 0.0123, 0.9938], ["In", 0.5262, 0.7685, 0.9981], ["In", 0.7974, 0.4572, 0.002], ["O", 0.6408, 0.6992, 0.8353], ["Si", 0.5905, 0.9818, 0.6297], ["O", 0.6044, 0.4422, 0.4924], ["N", 0.7769, 0.815, 0.5347], ["O", 0.342, 0.2666, 0.9137], ["N", 0.7978, 0.2553, 0.7098], ["N", 0.467, 0.7237, 0.9023], ["N", 0.3077, 0.2712, 0.4966], ["N", 0.9532, 0.4163, 0.9798], ["O", 0.6809, 0.7279, 0.9732], ["N", 0.6848, 0.6454, 0.4812], ["O", 0.6108, 0.7893, 0.7034], ["O", 0.1991, 0.5034, 0.7205], ["N", 0.7582, 0.9498, 0.8393], ["O", 0.6525, 0.8699, 0.7761], ["Si", 0.3327, 0.2689, 0.8628], ["Si", 0.1924, 0.8871, 0.7269], ["O", 0.1068, 0.5953, 0.9966], ["O", 0.944, 0.247, 0.518], ["Si", 0.9598, 0.5476, 0.8861], ["N", 0.6221, 0.1321, 0.8927], ["Si", 0.9671, 0.4618, 0.7769], ["N", 0.706, 0.2723, 0.7745], ["Si", 0.2542, 0.0874, 0.7785], ["Si", 0.5661, 0.1862, 0.5852], ["O", 0.8005, 0.6098, 0.6768], ["N", 0.6803, 0.1399, 0.966], ["O", 0.8644, 0.8822, 0.4632], ["Si", 0.1745, 0.1854, 0.573], ["N", 0.5085, 0.0576, 0.5967], ["N", 0.1954, 0.6623, 0.6454], ["Si", 0.4464, 0.752, 0.5722], ["Si", 0.3424, 0.7663, 0.9244], ["O", 0.4278, 0.4996, 0.735], ["O", 0.393, 0.8933, 0.5603], ["O", 0.8367, 0.444, 0.786], ["Si", 0.8865, 0.3003, 0.8727], ["N", 0.4633, 0.0789, 0.9507], ["N", 0.1837, 0.2986, 0.8638], ["N", 0.0997, 0.8237, 0.7012], ["Si", 0.3811, 0.1777, 0.5255], ["Si", 0.6809, 0.5442, 0.6698], ["Si", 0.2144, 0.3698, 0.5141], ["Si", 0.354, 0.9265, 0.5119], ["N", 0.8106, 0.3666, 0.5661], ["N", 0.6364, 0.9982, 0.5217], ["Si", 0.4925, 0.5835, 0.8929], ["O", 0.9685, 0.0002, 0.8052], ["N", 0.057, 0.6437, 0.8628], ["Si", 0.6921, 0.6975, 0.5306], ["O", 0.0822, 0.2376, 0.9314], ["Si", 0.4436, 0.8344, 0.8687], ["Si", 0.6818, 0.9001, 0.88], ["Si", 0.7243, 0.3844, 0.8041], ["O", 0.9178, 0.1549, 0.5871], ["N", 0.9429, 0.175, 0.7553], ["O", 0.1393, 0.7178, 0.4723], ["N", 0.7643, 0.3685, 0.8537], ["O", 0.589, 0.6359, 0.6588], ["Si", 0.8272, 0.3179, 0.5181], ["Si", 0.2536, 0.5945, 0.5492], ["N", 0.4271, 0.1146, 0.6788], ["N", 0.3048, 0.1265, 0.5669], ["N", 0.6502, 0.4675, 0.7133], ["N", 0.1446, 0.1637, 0.7982], ["O", 0.5505, 0.3686, 0.8668], ["N", 0.7407, 0.7743, 0.8951], ["O", 0.5556, 0.2545, 0.6272], ["Si", 0.2766, 0.5325, 0.9252], ["O", 0.8932, 0.5543, 0.6093], ["Si", 0.3277, 0.4529, 0.7058], ["N", 0.5772, 0.7688, 0.5506], ["O", 0.9243, 0.7946, 0.818], ["O", 0.9065, 0.3103, 0.631], ["O", 0.2953, 0.946, 0.7034], ["N", 0.8275, 0.4256, 0.4837], ["Si", 0.7835, 0.4927, 0.5889], ["N", 0.3358, 0.5142, 0.6586], ["N", 0.8601, 0.0362, 0.525], ["N", 0.0914, 0.0932, 0.5466], ["O", 0.0224, 0.0271, 0.9439], ["O", 0.1269, 0.1443, 0.9971], ["Si", 0.597, 0.0552, 0.935], ["O", 0.4074, 0.8471, 0.4772], ["N", 0.6414, 0.5527, 0.8955], ["Si", 0.7972, 0.1767, 0.755], ["N", 0.402, 0.0546, 0.5007], ["O", 0.1032, 0.0582, 0.4697], ["N", 0.2454, 0.066, 0.9356], ["N", 0.8767, 0.8616, 0.9608], ["O", 0.6472, 0.0771, 0.658], ["Si", 0.956, 0.1296, 0.5425], ["N", 0.408, 0.5076, 0.9228], ["Si", 0.3834, 0.9825, 0.6699], ["Si", 0.7447, 0.8119, 0.944], ["O", 0.3173, 0.9852, 0.8013], ["Si", 0.0868, 0.7275, 0.6686], ["Si", 0.0943, 0.2779, 0.8248], ["O", 0.2689, 0.4964, 0.5164], ["N", 0.4258, 0.7852, 0.8217], ["N", 0.0181, 0.8771, 0.5191], ["Si", 0.8263, 0.2502, 0.5962], ["Si", 0.7286, 0.1041, 0.5298], ["Si", 0.6722, 0.3217, 0.725], ["Si", 0.0428, 0.2945, 0.6419], ["Si", 0.5556, 0.5224, 0.7495], ["N", 0.3206, 0.3175, 0.7044], ["N", 0.8519, 0.6004, 0.8573], ["O", 0.7024, 0.4733, 0.6279], ["N", 0.9837, 0.4068, 0.8878], ["Si", 0.5535, 0.1746, 0.6675], ["O", 0.9727, 0.7382, 0.6403], ["N", 0.2336, 0.6685, 0.9217], ["O", 0.3503, 0.1469, 0.7541], ["Si", 0.0947, 0.6932, 0.9086], ["O", 0.3261, 0.8675, 0.8918], ["Si", 0.9405, 0.2759, 0.7175], ["Si", 0.6615, 0.8888, 0.5535], ["N", 0.4999, 0.9026, 0.6558], ["N", 0.5568, 0.2474, 0.7107], ["Si", 0.0363, 0.0874, 0.7777], ["N", 0.9846, 0.4124, 0.7283], ["Si", 0.1111, 0.3455, 0.9043], ["O", 0.9841, 0.5947, 0.7875], ["Si", 0.1228, 0.1187, 0.9502], ["Si", 0.3404, 0.6593, 0.6533], ["Si", 0.7181, 0.5131, 0.5004], ["O", 0.4562, 0.8712, 0.7513], ["Si", 0.1112, 0.9914, 0.5123], ["N", 0.7335, 0.5686, 0.5487], ["N", 0.6782, 0.9374, 0.9321], ["O", 0.9416, 0.9278, 0.8806], ["O", 0.0757, 0.8191, 0.9255], ["Si", 0.5698, 0.7967, 0.748], ["N", 0.1058, 0.4243, 0.6513], ["O", 0.1207, 0.2107, 0.6163], ["Si", 0.7212, 0.6511, 0.8707], ["N", 0.7295, 0.2225, 0.5013], ["O", 0.7554, 0.0526, 0.7651], ["Si", 0.6801, 0.9868, 0.7976], ["O", 0.5794, 0.0707, 0.812], ["O", 0.4016, 0.7193, 0.6908], ["N", 0.431, 0.7193, 0.6194], ["O", 0.0296, 0.2349, 0.6847], ["Si", 0.0817, 0.4766, 0.6993], ["Si", 0.5175, 0.6706, 0.8152], ["Si", 0.2091, 0.5161, 0.6344], ["O", 0.177, 0.313, 0.5561], ["Si", 0.047, 0.5114, 0.964], ["N", 0.1645, 0.4499, 0.9366], ["O", 0.2479, 0.8177, 0.764], ["Si", 0.9107, 0.6221, 0.6506], ["O", 0.367, 0.6704, 0.5455], ["Si", 0.6629, 0.4117, 0.8873], ["Si", 0.3621, 0.1293, 0.9175], ["N", 0.2178, 0.8985, 0.5141], ["N", 0.7085, 0.1685, 0.578], ["O", 0.0165, 0.5977, 0.6852], ["O", 0.3702, 0.819, 0.9685], ["O", 0.308, 0.9802, 0.6282], ["O", 0.2302, 0.518, 0.5874], ["N", 0.5927, 0.4486, 0.7931], ["Si", 0.5294, 0.0798, 0.8573], ["Si", 0.7201, 0.211, 0.9209], ["N", 0.5507, 0.6614, 0.7658], ["N", 0.5428, 0.9351, 0.8704], ["N", 0.3753, 0.3429, 0.8245], ["O", 0.6779, 0.9162, 0.6009], ["O", 0.9686, 0.2382, 0.8397], ["N", 0.993, 0.608, 0.9319], ["O", 0.4948, 0.2307, 0.5465], ["Si", 0.3746, 0.02, 0.5897], ["Si", 0.8986, 0.9196, 0.8352], ["Si", 0.403, 0.2155, 0.7156], ["Si", 0.8776, 0.8967, 0.5123], ["Si", 0.4846, 0.4248, 0.8288], ["Si", 0.9758, 0.9129, 0.9263], ["O", 0.1522, 0.686, 0.5467], ["O", 0.1448, 0.013, 0.7522], ["N", 0.396, 0.127, 0.8664], ["O", 0.676, 0.3428, 0.929], ["O", 0.1061, 0.3867, 0.4872], ["Si", 0.5186, 0.757, 0.6668], ["N", 0.8499, 0.2103, 0.9072], ["Si", 0.3615, 0.8627, 0.7851], ["N", 0.4621, 0.5642, 0.8426], ["Si", 0.9549, 0.6668, 0.8274], ["Si", 0.1271, 0.7824, 0.5139], ["O", 0.0623, 0.3919, 0.8007]]}, "structure_after_r2scan": {"lattice_angstrom": [[12.012, 0.0, 0.0], [0.0, 12.012, 0.0], [0.0, 0.0, 33.756]], "sites_fractional": [["In", 0.9688, 0.984, 0.4332], ["In", 0.2459, 0.2292, 0.4406], ["In", 0.9813, 0.455, 0.453], ["In", 0.2543, 0.7761, 0.4418], ["In", 0.5237, 0.9783, 0.4678], ["In", 0.7025, 0.2892, 0.4484], ["In", 0.5263, 0.537, 0.4484], ["In", 0.7539, 0.7466, 0.4398], ["P", 0.1174, 0.3608, 0.3997], ["As", 0.3931, 0.1058, 0.4046], ["P", 0.1235, 0.8818, 0.395], ["As", 0.3711, 0.6257, 0.4043], ["P", 0.6065, 0.3927, 0.3953], ["As", 0.8511, 0.1428, 0.4029], ["P", 0.6196, 0.8778, 0.4052], ["As", 0.8906, 0.6127, 0.4038], ["In", 0.9958, 0.2403, 0.3552], ["In", 0.2529, 0.0085, 0.3552], ["In", 0.0055, 0.7457, 0.3556], ["In", 0.2395, 0.4922, 0.3573], ["In", 0.4951, 0.2425, 0.3558], ["In", 0.7424, 0.002, 0.3576], ["In", 0.5028, 0.751, 0.3577], ["In", 0.7517, 0.5035, 0.3558], ["P", 0.125, 0.125, 0.3114], ["As", 0.375, 0.375, 0.3114], ["P", 0.125, 0.625, 0.3114], ["As", 0.375, 0.875, 0.3114], ["P", 0.625, 0.125, 0.3114], ["As", 0.875, 0.375, 0.3114], ["P", 0.625, 0.625, 0.3114], ["As", 0.875, 0.875, 0.3114], ["In", 0.004, 0.0, 0.2669], ["In", 0.246, 0.25, 0.2669], ["In", 0.004, 0.5, 0.2669], ["In", 0.246, 0.75, 0.2669], ["In", 0.504, 0.0, 0.2669], ["In", 0.746, 0.25, 0.2669], ["In", 0.504, 0.5, 0.2669], ["In", 0.746, 0.75, 0.2669], ["P", 0.125, 0.375, 0.2224], ["As", 0.375, 0.125, 0.2224], ["P", 0.125, 0.875, 0.2224], ["As", 0.375, 0.625, 0.2224], ["P", 0.625, 0.375, 0.2224], ["As", 0.875, 0.125, 0.2224], ["P", 0.625, 0.875, 0.2224], ["As", 0.875, 0.625, 0.2224], ["In", 0.004, 0.25, 0.1779], ["In", 0.246, 0.0, 0.1779], ["In", 0.004, 0.75, 0.1779], ["In", 0.246, 0.5, 0.1779], ["In", 0.504, 0.25, 0.1779], ["In", 0.746, 0.0, 0.1779], ["In", 0.504, 0.75, 0.1779], ["In", 0.746, 0.5, 0.1779], ["P", 0.125, 0.125, 0.1334], ["As", 0.375, 0.375, 0.1334], ["P", 0.125, 0.625, 0.1334], ["As", 0.375, 0.875, 0.1334], ["P", 0.625, 0.125, 0.1334], ["As", 0.875, 0.375, 0.1334], ["P", 0.625, 0.625, 0.1334], ["As", 0.875, 0.875, 0.1334], ["In", 0.0127, 0.9973, 0.0857], ["In", 0.2522, 0.2415, 0.0912], ["In", 0.9954, 0.5108, 0.0899], ["In", 0.2422, 0.7554, 0.0871], ["In", 0.504, 0.0034, 0.0893], ["In", 0.7424, 0.2488, 0.0885], ["In", 0.512, 0.4945, 0.0883], ["In", 0.7338, 0.7616, 0.0883], ["P", 0.1266, 0.3729, 0.0548], ["As", 0.373, 0.1199, 0.044], ["P", 0.1333, 0.8772, 0.037], ["As", 0.3968, 0.637, 0.0448], ["P", 0.6241, 0.368, 0.0384], ["As", 0.8788, 0.13, 0.0457], ["P", 0.6291, 0.8972, 0.0415], ["As", 0.8585, 0.6315, 0.0454], ["In", 0.002, 0.2692, 0.005], ["In", 0.2903, 0.9847, 0.9885], ["In", 0.985, 0.7561, 0.0005], ["In", 0.239, 0.5141, 0.0209], ["In", 0.524, 0.2077, 0.9973], ["In", 0.7748, 0.0111, 0.9934], ["In", 0.5141, 0.7677, 0.9962], ["In", 0.7839, 0.4651, 0.0019], ["O", 0.6208, 0.6949, 0.8372], ["Si", 0.5725, 0.9749, 0.6314], ["O", 0.5993, 0.4317, 0.4898], ["N", 0.7589, 0.8076, 0.536], ["O", 0.3244, 0.2635, 0.9152], ["N", 0.778, 0.2505, 0.7109], ["N", 0.4505, 0.7217, 0.9044], ["N", 0.2974, 0.2672, 0.4979], ["N", 0.9405, 0.4202, 0.9821], ["O", 0.6717, 0.7244, 0.9747], ["N", 0.6716, 0.6376, 0.4822], ["O", 0.5907, 0.7831, 0.7051], ["O", 0.1802, 0.4985, 0.7218], ["N", 0.7403, 0.9461, 0.84], ["O", 0.6316, 0.8648, 0.7778], ["Si", 0.3137, 0.2652, 0.8642], ["Si", 0.1733, 0.8808, 0.7279], ["O", 0.0985, 0.5953, 0.9965], ["O", 0.933, 0.2376, 0.5214], ["Si", 0.9427, 0.5455, 0.8871], ["N", 0.6068, 0.1278, 0.8938], ["Si", 0.9473, 0.4562, 0.7778], ["N", 0.6874, 0.267, 0.7759], ["Si", 0.2344, 0.0822, 0.7796], ["Si", 0.55, 0.1793, 0.587], ["O", 0.7812, 0.6047, 0.6778], ["N", 0.665, 0.1356, 0.967], ["O", 0.8504, 0.877, 0.4654], ["Si", 0.1587, 0.1765, 0.5749], ["N", 0.4919, 0.0508, 0.598], ["N", 0.1768, 0.6559, 0.647], ["Si", 0.4282, 0.7441, 0.5735], ["Si", 0.3251, 0.7642, 0.9255], ["O", 0.4085, 0.494, 0.7367], ["O", 0.3764, 0.8865, 0.5612], ["O", 0.8177, 0.4382, 0.7881], ["Si", 0.8681, 0.2974, 0.8744], ["N", 0.4473, 0.0749, 0.9519], ["N", 0.1634, 0.2922, 0.8655], ["N", 0.0786, 0.8186, 0.7026], ["Si", 0.3665, 0.1702, 0.527], ["Si", 0.6617, 0.5388, 0.6711], ["Si", 0.2, 0.3612, 0.5155], ["Si", 0.3376, 0.9193, 0.5129], ["N", 0.796, 0.3598, 0.5679], ["N", 0.621, 0.9924, 0.5233], ["Si", 0.4763, 0.5805, 0.8947], ["O", 0.9509, 0.9953, 0.806], ["N", 0.0389, 0.6407, 0.8629], ["Si", 0.6749, 0.6903, 0.5324], ["O", 0.0673, 0.2388, 0.9359], ["Si", 0.4262, 0.8317, 0.8699], ["Si", 0.665, 0.8959, 0.8806], ["Si", 0.7043, 0.3789, 0.8055], ["O", 0.9007, 0.1469, 0.5897], ["N", 0.9237, 0.1697, 0.7562], ["O", 0.1218, 0.7088, 0.4727], ["N", 0.7441, 0.3626, 0.8556], ["O", 0.5705, 0.6309, 0.6598], ["Si", 0.8186, 0.3108, 0.5204], ["Si", 0.2365, 0.5857, 0.5508], ["N", 0.408, 0.1084, 0.6802], ["N", 0.2892, 0.1196, 0.5679], ["N", 0.6309, 0.4629, 0.7149], ["N", 0.1246, 0.1587, 0.7994], ["O", 0.5298, 0.3673, 0.8692], ["N", 0.7239, 0.7705, 0.8959], ["O", 0.5375, 0.2478, 0.6286], ["Si", 0.2602, 0.5306, 0.9249], ["O", 0.8759, 0.548, 0.6109], ["Si", 0.3089, 0.4472, 0.7073], ["N", 0.5595, 0.7614, 0.5517], ["O", 0.9044, 0.7897, 0.8184], ["O", 0.8896, 0.3044, 0.6328], ["O", 0.2757, 0.9394, 0.7043], ["N", 0.8206, 0.4204, 0.486], ["Si", 0.7671, 0.4853, 0.5908], ["N", 0.3177, 0.5082, 0.6602], ["N", 0.8448, 0.0275, 0.5277], ["N", 0.0759, 0.0798, 0.5505], ["O", 0.0062, 0.0262, 0.9434], ["O", 0.1105, 0.1345, 0.9988], ["Si", 0.5807, 0.0508, 0.9359], ["O", 0.3937, 0.8404, 0.4785], ["N", 0.625, 0.5495, 0.8977], ["Si", 0.778, 0.1718, 0.7559], ["N", 0.3854, 0.0475, 0.5015], ["O", 0.0797, 0.0466, 0.4735], ["N", 0.2302, 0.0638, 0.9368], ["N", 0.8635, 0.8607, 0.9611], ["O", 0.6284, 0.0706, 0.6597], ["Si", 0.9416, 0.1194, 0.5458], ["N", 0.392, 0.5068, 0.926], ["Si", 0.3644, 0.9763, 0.6711], ["Si", 0.7314, 0.8089, 0.9444], ["O", 0.2968, 0.9805, 0.803], ["Si", 0.0682, 0.7222, 0.6698], ["Si", 0.0748, 0.2732, 0.826], ["O", 0.251, 0.4886, 0.5178], ["N", 0.4062, 0.7812, 0.8234], ["N", 0.0017, 0.8648, 0.522], ["Si", 0.8098, 0.2431, 0.5983], ["Si", 0.7141, 0.0977, 0.5318], ["Si", 0.652, 0.3167, 0.7263], ["Si", 0.0261, 0.2884, 0.6436], ["Si", 0.5361, 0.5172, 0.7511], ["N", 0.3003, 0.3119, 0.706], ["N", 0.8341, 0.5966, 0.8583], ["O", 0.6844, 0.467, 0.6292], ["N", 0.9653, 0.4044, 0.8899], ["Si", 0.5347, 0.1683, 0.6691], ["O", 0.9537, 0.7329, 0.6416], ["N", 0.2172, 0.6664, 0.9214], ["O", 0.3309, 0.1407, 0.7552], ["Si", 0.0787, 0.6919, 0.9079], ["O", 0.3093, 0.8658, 0.8932], ["Si", 0.9207, 0.2703, 0.7183], ["Si", 0.6439, 0.882, 0.555], ["N", 0.4813, 0.8963, 0.6573], ["N", 0.5364, 0.2421, 0.7121], ["Si", 0.0176, 0.0825, 0.7782], ["N", 0.9649, 0.4067, 0.7294], ["Si", 0.0926, 0.3426, 0.9056], ["O", 0.964, 0.5895, 0.7879], ["Si", 0.1078, 0.1148, 0.9514], ["Si", 0.3218, 0.653, 0.6547], ["Si", 0.709, 0.5054, 0.502], ["O", 0.4358, 0.8664, 0.7528], ["Si", 0.0935, 0.9801, 0.515], ["N", 0.7171, 0.5611, 0.5499], ["N", 0.6622, 0.9329, 0.9332], ["O", 0.9249, 0.9239, 0.8806], ["O", 0.0613, 0.8177, 0.9257], ["Si", 0.5492, 0.7915, 0.7496], ["N", 0.0876, 0.4183, 0.653], ["O", 0.1045, 0.2055, 0.6178], ["Si", 0.7037, 0.6467, 0.8717], ["N", 0.7204, 0.2157, 0.5029], ["O", 0.7361, 0.0474, 0.7657], ["Si", 0.6612, 0.9824, 0.7983], ["O", 0.5615, 0.0665, 0.813], ["O", 0.3822, 0.7135, 0.6922], ["N", 0.4118, 0.7132, 0.6207], ["O", 0.0117, 0.2284, 0.6863], ["Si", 0.063, 0.4708, 0.7007], ["Si", 0.4979, 0.6661, 0.8168], ["Si", 0.1909, 0.5098, 0.6361], ["O", 0.1606, 0.3025, 0.5566], ["Si", 0.0345, 0.5124, 0.9644], ["N", 0.1483, 0.4488, 0.9368], ["O", 0.2277, 0.8128, 0.7654], ["Si", 0.8922, 0.6169, 0.6521], ["O", 0.3485, 0.6635, 0.5465], ["Si", 0.6438, 0.4082, 0.889], ["Si", 0.3468, 0.1265, 0.9185], ["N", 0.2016, 0.8876, 0.5142], ["N", 0.6923, 0.1632, 0.5795], ["O", 0.9974, 0.5918, 0.6866], ["O", 0.3515, 0.8155, 0.9701], ["O", 0.2902, 0.9732, 0.6291], ["O", 0.2127, 0.5097, 0.5889], ["N", 0.5732, 0.4434, 0.7948], ["Si", 0.5128, 0.0763, 0.8584], ["Si", 0.7035, 0.2082, 0.9218], ["N", 0.5304, 0.6564, 0.7676], ["N", 0.5258, 0.9319, 0.8721], ["N", 0.3554, 0.3397, 0.8263], ["O", 0.6598, 0.9088, 0.6024], ["O", 0.9492, 0.2347, 0.8414], ["N", 0.978, 0.6085, 0.9328], ["O", 0.4803, 0.2226, 0.5477], ["Si", 0.3584, 0.0129, 0.591], ["Si", 0.88, 0.9149, 0.8354], ["Si", 0.3833, 0.2099, 0.7167], ["Si", 0.8622, 0.8889, 0.5149], ["Si", 0.4647, 0.4209, 0.8304], ["Si", 0.9607, 0.9114, 0.9259], ["O", 0.1333, 0.6746, 0.5474], ["O", 0.1259, 0.0081, 0.7531], ["N", 0.3804, 0.1247, 0.8678], ["O", 0.6562, 0.3383, 0.9307], ["O", 0.0945, 0.3743, 0.4868], ["Si", 0.4993, 0.7512, 0.6683], ["N", 0.8349, 0.2101, 0.9104], ["Si", 0.341, 0.8583, 0.7866], ["N", 0.4433, 0.5603, 0.8449], ["Si", 0.9362, 0.6621, 0.8276], ["Si", 0.1099, 0.7718, 0.5149], ["O", 0.0427, 0.3877, 0.8022]]}, "definitions": "The barrier for holes is the channel's valence edge less the insulator's, and that for electrons is the insulator's conduction edge less the channel's. By our own rule, the glass's valence edge passes over one filled level for every 20 anions, which in oxides usually puts it 0.2 to 0.7 eV under the highest, and with nitrogen can put it further. Its conduction edge passes over up to as many empty levels that are spread over fewer than ten atoms.", "run_times": ["r²SCAN and HSE06 on the channel's crystal in our DFT code (8 atoms): 118 s on 16 vCPUs (AMD EPYC).", "melt, quench and vibrations of the glass with PET-MAD, 6 runs (125 atoms): 1,807 to 3,124 s each on 4 vCPUs (AMD EPYC).", "r²SCAN relaxation of the glass in our DFT code, 5 runs (125 atoms): 89 to 434 s each on 16 vCPUs (AMD EPYC).", "levels of the glass in our DFT code, once with HSE06 and twice with dielectric-dependent PBE0, 5 runs (125 atoms): 281 to 481 s each on 16 vCPUs (AMD EPYC, Intel Xeon).", "r²SCAN relaxation of the glass in our DFT code, with no result: 279 s on 16 vCPUs (AMD EPYC).", "melt and quench of the insulator on the channel with PET-MAD, 10 runs (277 atoms): 566 to 2,884 s each on 16 vCPUs (AMD EPYC, Intel Xeon).", "r²SCAN relaxation of the stack in our DFT code, 10 runs (277 atoms): 284 to 769 s each on 16 vCPUs (AMD EPYC, Intel Xeon)."]}